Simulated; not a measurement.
{"formula": "LiPbNpBr6", "space_group": "P-31c", "property": "refractive index and optical absorption", "method": {"name": "r²SCAN+rVV10 by independent particles, moved to HSE06's gap, without excitons, local fields, phonons or spin–orbit coupling", "program": "dft", "known_error": "We have no test on magnets, and in our tests on 54 other crystals with direct gaps over 1.2 eV, it missed the refractive index measured below the gap by 3% on average."}, "notes": ["Spin–orbit coupling, which is left out, splits a partly filled f shell, and may change the gap and this spectrum markedly.", "The onsets share the error of HSE06's gap. We have no test on such magnets, and in our tests on four magnetic dioxides of actinides HSE06 missed the measured gap by 0.3 eV on average.", "Coordinates of k are in the reciprocal axes of the conventional cell.", "The remaining notes are on the crystal's structure and ground state.", "A partly filled 5f shell has several states in r²SCAN, and a calculation can end in one that is up to 0.1 eV per atom above the lowest, with another gap and another ranking of the magnetic orders.", "The ground state's moments on neptunium are the spins alone, without the orbital moments that spin–orbit coupling brings. The real moments on neptunium, and their order, may be quite different, or they may vanish.", "r²SCAN puts the filled 5f levels of neptunium too high and the empty ones too low, so the real gap may be much wider than r²SCAN's, as it was by 1.5 to 2 eV in our tests of three dioxides.", "With spin–orbit coupling a gap in r²SCAN+rVV10 is usually too narrow, so it needn't be nearer the real one than the gap without.", "r²SCAN+rVV10 can choose the wrong magnetic order, or give one to a crystal that really has none."], "caution": "Some of these results are doubtful; see the notes after them.", "values": {"refractive_index_at_long_wavelengths": 1.95, "electronic_permittivity": 3.8, "refractive_index_at_589_nm": 2.0, "refractive_index_at_589_nm_by_polarisation": {"across c": 2.01, "along c": 1.99}, "birefringence_at_long_wavelengths": 0.04, "birefringence_at_589_nm": 0.049, "abbe_number": 23, "onset_of_direct_absorption_at_1_per_μm_eV": 3.45, "onset_above_band_gap_eV": 0.1, "onset_of_direct_absorption_at_10_per_μm_eV": 4.18, "direct_absorption_at_589_nm_per_μm": 0, "efficiency_of_an_ideal_solar_cell_0.5_μm_thick_by_direct_absorption_percent": 1.1}, "structure": {"cell": {"a": 7.151, "c": 13.025}, "sites": [["Li", "2c", "1/3", "2/3", 0.25], ["Pb", "2b", 0, 0, 0], ["Np", "2d", "2/3", "1/3", 0.25], ["Br", "12i", 0.0172, 0.3612, 0.1277]], "relaxed_in": "r²SCAN+rVV10", "starting_structure": "a calculated one from the Alexandria database"}, "ground_state": {"method": "r²SCAN+rVV10", "program": "dft", "energy_above_hull_meV_per_atom": 56, "magnetic_order": "ferromagnetic", "kind_of_order_is_decided_in_this_method": false}, "notes_on_the_results": {"notes": ["Every transition is moved up by 1.54 eV, which makes the least direct gap 3.40 eV, as in HSE06. The band gap in HSE06 is 3.35 eV, and without phonons nothing is absorbed between the two.", "The transition across r²SCAN+rVV10's least direct gap, at a point near k = (0.33, −0.06, 0.06), is forbidden or nearly so: its Kane energy 2|p|²/m is under 0.01 eV. The first transition at that point whose mean Kane energy is 1 eV or more lies 2.40 eV higher.", "Some polarisation reaches 1 per μm at 3.41 eV, and at 3.68 eV all of them do, a spread of 0.27 eV. By axis, it is first reached at 3.45 eV across c and 3.43 eV along c. In between, the strongest absorption falls back to 1.4 per μm, at 3.67 eV.", "Up to 10 eV, the mean ε₂, smoothed by 0.1 eV, has peaks of 1.1 at 4.3 eV, 4.6 at 6.0 eV and 6.3 at 6.8 eV.", "In a magnet one shift for all transitions is crude, and those within an ion's own shell, which colour many such crystals, are missing. Its magnetic order, with its orbitals, has less symmetry than the given structure, and so adds to any difference between polarisations. Domains, or warmth, would average that part out. With Pb and Np, spin–orbit coupling could lower the edge by anything from almost nothing to about 1.2 eV, and no value from this spectrum is corrected for that. If p, d or f levels of Pb and Np form a band edge, spin–orbit coupling mixes them, which can brighten a weak or forbidden transition, though not one that parity forbids, and can shrink the spread between polarisations. r²SCAN+rVV10 misplaces the f levels of Np, so the transitions from or to them are unreliable.", "The order of its spins splits polarisations that the given structure makes alike, so the spread of the onsets is unsure, and the birefringence may owe something to that order.", "The remaining notes are on the crystal's structure and ground state.", "The magnetic order is undecided, since the lowest states are too close to rank with confidence.", "The gap depends on the order: in r²SCAN+rVV10 and on the same k-points, another state, with opposed spins and no net moment, has a gap that is 0.05 eV wider.", "A distortion to a lower symmetry strains the crystal by up to 0.8% and shifts atoms by up to 0.03 Å, which is averaged out in the structure that is given."]}, "run_times": {"this_property": ["HSE06 single point with band energies, 2 runs (18 atoms, 18 k-points, bands at 9 k-points, spin-polarised): 8.3 to 11 min each on 32 vCPUs (Intel Xeon).", "PBEsol+U single point, with its SCF unconverged (18 atoms, 4 k-points, spin-polarised): 67 s on 4 vCPUs (Intel Xeon).", "PBEsol+U single point, 2 runs (18 atoms, 4 k-points, spin-polarised): 16 s to 2.1 min each on 4 vCPUs (Intel Xeon).", "PBEsol+U search for the lowest filling of the orbitals (18 atoms, 4 k-points, spin-polarised, light settings): 3.8 min on 4 vCPUs (Intel Xeon).", "r²SCAN+rVV10 single point with independent-particle optics, with its SCF unconverged (18 atoms, 96 k-points, 124 empty bands, spin-polarised): 9.2 min on 16 vCPUs (Intel Xeon).", "r²SCAN+rVV10 single point with independent-particle optics (18 atoms, 96 k-points, 124 empty bands, k·p interpolation between the k-points, spin-polarised): 42 min on 16 vCPUs (Intel Xeon).", "r²SCAN+rVV10 single point with independent-particle optics (18 atoms, 96 k-points, 1 k-point for the optics, 59 empty bands, spin-polarised): 19 min on 32 vCPUs (Intel Xeon).", "Together these used 35 vCPU-hours."]}}